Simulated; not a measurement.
{"formula": "MnPd3", "space_group": "Pm-3m", "property": "relaxed structure and formation energy", "method": {"name": "r²SCAN", "program": "dft", "known_error": "On magnetic metals in our tests, it missed measured formation enthalpies by 0.08 eV per atom and volumes by 2% on average. Its competing phases and elements may have used one too. Put on one zero, their energies agreed within 0.13 meV per atom in nine of ten, but about one magnetic run in fifty ended in another state."}, "notes": ["A learned potential took the relaxation's first steps, and DFT finished it. No distortion of lower symmetry was looked for, except any that an order of spins or orbitals brings, so the crystal may be unstable against one.", "The hull is built from a list of measured and predicted phases of these elements, in the same method. Most of those were relaxed by a learned potential and then loosely by DFT, which in a few left the potential's cell as it was.", "In our tests the cohesive energies of 22 transition metals missed by 0.4 eV per atom on average, and a compound carries its elements' errors in proportion.", "The states at the Fermi level are averaged over about 0.1 eV.", "r²SCAN can give a metal moments that are too large, or that the real one lacks, and can choose the wrong order."], "caution": "Some of these results are doubtful; see the notes after them.", "structure": {"cell": {"a": 3.901}, "sites": [["Mn", "1a", 0, 0, 0], ["Pd", "3c", 0, 0.5, 0.5]], "relaxed_in": "r²SCAN", "before_relaxation": {"source": "a calculated one from the Open Quantum Materials Database", "space_group": "Pm-3m", "cell": {"a": 3.924}, "sites": [["Mn", "1a", 0, 0, 0], ["Pd", "3c", 0, 0.5, 0.5]]}}, "values": {"formation_energy_eV_per_atom": -0.362, "energy_above_hull_meV_per_atom": 0, "cohesive_energy_eV_per_atom": 4.24, "band_gap_eV": 0.0, "states_at_fermi_level_per_eV_per_atom": 0.79, "unenhanced_sommerfeld_coefficient_mJ_per_K2_per_mol_of_atoms": 1.86, "density_g_per_cm3": 10.46, "volume_Å3_per_atom": 14.85, "magnetic_order": "antiferromagnetic", "kind_of_order_is_decided_in_this_method": false, "net_moment_μB_per_formula_unit": 0.0, "dimensions_of_bonding": 3, "is_polar": false, "nearest_neighbours_Å": {"Mn–Pd": 2.76}, "neighbours": {"Mn": "12 Pd at 2.76 Å [cuboctahedron]", "Pd": "4 Mn at 2.76 Å and 8 Pd at 2.76 Å [cuboctahedron]"}, "shortest_distances_of_other_pairs_Å": {"Mn–Mn": 3.9}, "lowest_mixture_of_other_formulas": [{"formula": "Mn3Pd11", "space_group": "Cmmm", "share_of_atoms": 0.7, "formation_energy_eV_per_atom": -0.321, "structure_is_from": "our own calculations"}, {"formula": "MnPd2", "space_group": "Pnma", "share_of_atoms": 0.3, "formation_energy_eV_per_atom": -0.454, "structure_is_from": "the Materials Project"}], "energy_above_that_mixture_meV_per_atom": -1}, "measured": ["Measured on MnPd3 (I4/mmm): volume 14.83 Å³/atom (diffraction)."], "notes_on_the_results": {"notes": ["The formation energy is relative to antiferromagnetic δ-Mn (lower in r²SCAN than its usual form) and fcc Pd (ferromagnetic in r²SCAN, unlike the real metal; the moments lower it by about 10 meV per atom).", "Another structure of this formula, a measured one (COD 1523902) in space group I4/mmm, lies 3 meV per atom below the crystal, which counts as a tie, and has nearly the same volume.", "The relaxed crystal is itself among the listed phases, one built by analogy with a form of MnPt₃.", "The magnetic order is undecided, since the lowest states are too close to rank with confidence."]}, "run_times": {"relaxation_and_ground_state": ["The learned potential PET-OMat, first guess at the structure, which DFT may not use (4 atoms): 8 s on 4 vCPUs (Intel Xeon).", "r²SCAN single point, 8 runs (spin-polarised): from 5 s (4 atoms, 128 k-points) to 19 s (8 atoms, 810 k-points) on 4 vCPUs (AMD EPYC), summing to 68 s.", "r²SCAN single point, 2 runs (16 atoms, spin-polarised): 12 s (256 k-points, light settings) and 28 s (864 k-points) on 16 vCPUs (AMD EPYC).", "r²SCAN relaxation (4 atoms, 686 k-points, spin-polarised, 4 steps): 8 s on 4 vCPUs (AMD EPYC).", "r²SCAN relaxation, 2 runs (spin-polarised): 7 s (4 atoms, 3,456 k-points, 4 steps) and 15 s (8 atoms, 810 k-points, 7 steps) on 16 vCPUs (AMD EPYC).", "r²SCAN single point with band energies (16 atoms, 864 k-points, bands at 111 k-points, spin-polarised): 41 s on 16 vCPUs (AMD EPYC).", "Together these used 33 vCPU-minutes."]}}